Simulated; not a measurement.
{"formula": "RbKMoSe4", "space_group": "P2_1/m", "property": "band gap", "method": {"name": "HSE06, without phonons or spin–orbit coupling, but for the values that name the coupling", "program": "dft", "known_error": "In our tests on 150 semiconductors to which it gave 1 to 4 eV, HSE06 missed the measured gap by 0.3 eV on average, and was up to about 1 eV too narrow in ionic ones."}, "notes": ["HSE06's band edges were sought on its k-mesh, at points where the ground state's bands lie at or near their edges, and where its own levels pointed to a narrower gap. So a place that symmetry doesn't fix is usually taken from those bands, and is only rough.", "Coordinates of k are in the reciprocal axes of the conventional cell."], "values": {"band_gap_eV": 1.66, "gap_type": "indirect", "valence_top_at": "zone-boundary point k = (0.5, 0, 0)", "conduction_bottom_at": "near k = (0.13, 0, −0.19)", "least_direct_gap_eV": 1.73, "least_direct_gap_at": "near k = (0.4, 0, −0.24)", "band_gap_with_spin_orbit_eV": 1.66}, "structure": {"cell": {"a": 6.685, "b": 7.115, "c": 9.932, "beta": 110.65}, "sites": [["Rb", "2e", 0.1427, 0.25, 0.3913], ["K", "2e", 0.2973, 0.25, 0.9835], ["Mo", "2e", 0.6657, 0.25, 0.7762], ["Se", "2e", 0.8293, 0.25, 0.0261], ["Se", "2e", 0.9154, 0.25, 0.6634], ["Se", "4f", 0.4474, 0.5097, 0.7054]], "relaxed_in": "r²SCAN+rVV10", "starting_structure": "a calculated one from the Alexandria database"}, "ground_state": {"method": "r²SCAN+rVV10", "program": "dft", "energy_above_hull_meV_per_atom": 4, "band_gap_eV": 1.22, "magnetic_order": "none"}, "notes_on_the_results": {"notes": ["Spin–orbit coupling doesn't change the gap in r²SCAN on this structure, and so is taken not to change HSE06's."]}, "run_times": {"this_property": ["HSE06 single point with band energies (14 atoms, 36 k-points, bands at 7 k-points): 27 s on 32 vCPUs (Intel Xeon).", "r²SCAN single point (14 atoms, 24 k-points): 17 s on 4 vCPUs (Intel Xeon).", "r²SCAN single point (14 atoms, 90 k-points): 14 s on 16 vCPUs (Intel Xeon).", "r²SCAN single point with band energies (14 atoms, 24 k-points, bands at 75 k-points): 22 s on 16 vCPUs (Intel Xeon).", "r²SCAN single point with band energies, 3 runs (14 atoms, 24 k-points): from 22 s (bands at 10 k-points) to 32 s (bands at 22 k-points) on 4 vCPUs (Intel Xeon), summing to 77 s.", "r²SCAN+SOC single point with band energies (14 atoms, 24 k-points, with a search for the band edges over many further k-points): 19 s on 16 vCPUs (Intel Xeon).", "Together these used 35 vCPU-minutes.", "Of these, the runs added for a study of the band edges with spin–orbit coupling (methods run: r²SCAN, r²SCAN+SOC) used 21 vCPU-minutes.", "A calculation may also rest on runs that weren't added for it."]}}